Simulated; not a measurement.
{"formula": "SrFe2O4", "space_group": "P2_1/c", "property": "Bader charges", "method": {"name": "r²SCAN+U (U = 2.5 eV on Fe), with Bader's analysis of the density", "program": "our DFT code", "known_error": "In our tests on over 100 crystals, our DFT code's and VASP's mean charges of an element differed by 0.01 e in the median, and by about 0.3 e at most, in perchlorates, where our DFT code's match a calculation with all the electrons."}, "notes": ["Sites are numbered by element in the order of the structure's list, and are given only where an element's atoms differ by 0.05 e or more.", "A Bader charge is not an oxidation state: in a salt it's usually smaller, and in an alloy it also counts how the atoms share the space.", "Our own script averages the atoms' charges, and gives any maximum of the density on a bond between two like atoms of a non-metal or metalloid to those atoms.", "The remaining notes are on the crystal's structure and ground state.", "In our tests on oxides, the gap in r²SCAN with a U missed measured ones by 0.5 eV on average, and was about as often too wide as too narrow.", "r²SCAN+U can choose the wrong magnetic order, or give one to a crystal that really has none."], "structure": {"cell": {"a": 8.098, "b": 10.903, "c": 12.066, "beta": 130.72}, "sites": [["Sr", "4e", 0.2087, 0.1546, 0.2055], ["Sr", "4e", 0.228, 0.6075, 0.2341], ["Fe", "4e", 0.1631, 0.1129, 0.9068], ["Fe", "4e", 0.2529, 0.6143, 0.931], ["Fe", "4e", 0.3432, 0.1385, 0.5671], ["Fe", "4e", 0.3923, 0.6356, 0.5923], ["O", "4e", 0.0783, 0.5296, 0.7527], ["O", "4e", 0.0957, 0.2404, 0.4512], ["O", "4e", 0.1767, 0.7165, 0.4121], ["O", "4e", 0.2482, 0.5199, 0.0585], ["O", "4e", 0.304, 0.0248, 0.0809], ["O", "4e", 0.332, 0.1153, 0.8519], ["O", "4e", 0.4568, 0.1345, 0.4763], ["O", "4e", 0.4675, 0.7232, 0.7531]], "relaxed_in": "r²SCAN+U (U = 2.5 eV on Fe)", "starting_structure": "a measured one from the Crystallography Open Database"}, "values": {"mean_charges_e": {"Sr": 1.66, "Fe": 1.78, "O": -1.3}, "charges_of_unlike_sites_e": {"O1": -1.3, "O2": -1.31, "O3": -1.34, "O4": -1.3, "O5": -1.3, "O6": -1.31, "O7": -1.26, "O8": -1.32}, "mean_basin_volumes_Å3": {"Sr": 17.6, "Fe": 9.6, "O": 16.0}}, "ground_state": {"method": "r²SCAN+U", "program": "our DFT code", "energy_above_hull_meV_per_atom": 2, "magnetic_order": "antiferromagnetic"}, "run_times": {"this_property": ["Our DFT code, r²SCAN+U single point with Bader charges (56 atoms, 54 k-points, spin-polarised): 6.8 min on 16 vCPUs (AMD EPYC)."]}}